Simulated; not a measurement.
{"fragment": "SiH3SiH2", "formula": "Si2H5", "covered_by": "Si*, 10 in the cell, or 9.9 a nm²", "face": "Rh(111)", "about": "Part of a network of reactions for the thermal atomic layer deposition of Rh on itself. The slab was cut from the crystal at rev-vdW-DF2's lattice (a = 3.811 Å), and is 6.6 Å thick, with its lowest 50% of atoms held. In rev-vdW-DF2's tests of this slab with Cl, CO and an adatom, a finer k-mesh than the energies' moved an energy of adsorption by up to 0.01 eV (0.6%), a wider cell (where the site was the same) by 0.04 eV (2.1%), and more held layers by 0.06 eV (3.0%), where the percentages are of those energies' mean size. The clean slab has no moment in rev-vdW-DF2, but r²SCAN+rVV10 has a magnetic state that is 3 meV an atom lower, which isn't used.", "method": "Plane-wave PAW DFT in our DFT code. rev-vdW-DF2 made the structures and vibrations, from starts that learned potentials proposed, and r²SCAN+rVV10, optB88-vdW and RPBE are single points on those structures. optB88-vdW is close kin to rev-vdW-DF2, so their agreement shows little. RPBE has no dispersion, so it binds large fragments too weakly, to the slab and to each other. A star marks what is adsorbed. Energies are electronic, with no zero-point energy unless they say so. PET-MAD ran with D3 dispersion. The slab is Rh64, with its lowest 32 atoms held, in a cell of 1.01 nm² by 27.5 Å, with a dipole correction. Its k-mesh is 2×2 shifted for structures and 3×3 shifted for energies, which are extrapolated from a Gaussian smearing of 0.2 eV. Each energy had a search for lower electronic states. rev-vdW-DF2's also tested for a magnet, and the other methods have spin only where it found one. In a bond or a structure the slab's atoms are marked (s) and the layer's (l), and z is from the slab's highest atom under the layer alone. Atoms count as bonded within 1.22 times the sum of their covalent radii plus 0.1 Å, and hollows of different stacking aren't told apart. Wavenumbers are with the slab held still, so by the reduced mass the stretch of a bond to one of its atoms is too low, by up to about half where that atom is much the lighter. The layer is held still too, so the stretch of a heavy atom's bond to one of its light atoms can be several times too low. The layer serves as the surface. Its atoms stay near their places in the lowest arrangement found in which all touch the slab, and none of the slab's moves by over about 1.8 Å. Each energy is taken against that layer alone. Whatever the equation names is added to the whole layer. Whether such a layer would form, or last at a process's temperature, isn't tested here.", "the_layer_alone_in_rev-vdW-DF2": {"copies_by_their_bonds": {"Si to 3 Rh": 10}, "contacts_of_bonding_length_between_copies": {"Si–Si": 10}}, "known_errors": ["Against 9 binding energies of H, O and small molecules on Ru, Rh and Ir, derived from measurements, the mean absolute error was 0.33 eV (29% of the mean size) in rev-vdW-DF2, 0.49 (43%) in r²SCAN+rVV10, 0.33 (29%) in optB88-vdW and 0.29 (25%) in RPBE. In rev-vdW-DF2, all of them were too strong. RPBE's error is mostly that of NH₃ and two alkanes, which it binds too weakly or not at all. In rev-vdW-DF2, 7 differences between them of over 0.2 eV (0.61 on average) were 25% off, and 100% had the right sign. So rev-vdW-DF2 missed our pass mark (0.2 eV and 25%, with differences under 50% off and 85% right in sign). Trends between faces are barely tested. No measured case had a halogen, a precursor or a large ligand, or was on Mo or a compound.", "That check is of clean faces. Among spectators only two values were checked, water's binding among O on Ru and CO's barrier to burning among O on Rh (with 0.44 of a layer, against the measured 0.5), and the mean absolute error was 0.18 eV (20% of the mean size) in rev-vdW-DF2, 0.33 (37%) in r²SCAN+rVV10, 0.18 (21%) in optB88-vdW and 0.27 (30%) in RPBE. These are too few for a pass.", "A lower arrangement may exist. A fragment that is no step's reactant has seldom had such a start.", "Of 161 random states and tops on covered faces, a search twice as long from another seed found one lower by over 0.1 eV for 29 (18%), by 1.12 eV at most, and only a higher one for 25. It found one for 1 of the 2 that had none.", "In 14 random cases with no spin in the narrower cells, VASP's r²SCAN+rVV10 gave the saddles' heights over their two ends within 0.008 eV of this program's on average (1.0% of their mean size), and 0.04 eV at worst."], "search": "The learned potential PET-MAD relaxed 40 starts, and then 16 changes to the lowest. Another learned potential relaxed the lowest again, with more starts. DFT relaxed 5 of the proposed structures.", "reaction": "2 SiH4(g) → SiH3SiH2* + 1.5 H2(g)", "its_energy_eV": {"covered": {"rev-vdW-DF2": -0.89, "r²SCAN+rVV10": -1.03, "optB88-vdW": -0.89, "RPBE": -0.26, "range": "0.77 eV, 100% of their mean size (0.14 eV without RPBE)", "signs": "agree"}}, "in_rev-vdW-DF2": {"bonded": "Si to 1 Si", "bonds_to_the_slab_Å": {"Si1–Si(l)": [2.35]}, "own_bonds_Å": {"Si1–H2": 1.5, "Si1–H3": 1.5, "Si1–Si4": 2.36, "Si4–H5": 1.5, "Si4–H6": 1.49, "Si4–H7": 1.49}, "bader_charge_e": 0.19, "bader_charges_e": {"Si1": 1.38, "H2": -0.63, "H3": -0.63, "Si4": 2.01, "H5": -0.64, "H6": -0.64, "H7": -0.65}, "work_function_eV": {"the_layer_alone": 5.16, "with_it": 4.89}, "wavenumbers_cm-1": "42 54 74 97 147 272 369 417 480 492 621 646 832 882 899 909 2111 2125 2134 2145 2163", "structure_Å": "Si1 0.00 0.00 4.08; H2 1.41 0.14 4.56; H3 -0.51 -1.35 4.48; Si4 -1.38 1.73 4.89; H5 -0.72 2.36 6.08; H6 -2.70 1.18 5.30; H7 -1.57 2.77 3.84; Si(l) 0.03 0.05 1.73"}, "notes": ["On the clean face it relaxed to SiHSiH* + 3 H*."], "run_times": ["a search for a fragment's layers with the learned potential PET-MAD (84 atoms): 1,274 s on 16 vCPUs (AMD EPYC).", "anneals by molecular dynamics, and relaxations with a learned potential, and not DFT (74 atoms): 108 s on one shared H100.", "relaxations with a learned potential, and not DFT, 2 runs (74 to 81 atoms): 1 to 11 s each on one shared H100.", "rev-vdW-DF2 relaxation of a slab in our DFT code, 9 runs (74 to 81 atoms): 38 to 316 s each on 16 vCPUs (AMD EPYC, Intel Xeon).", "rev-vdW-DF2 single point on a slab in our DFT code, with a search for lower electronic states, 4 runs (74 to 81 atoms): 79 to 609 s each on 16 vCPUs (AMD EPYC, Intel Xeon).", "a search for a fragment's poses with the learned potential PET-MAD (81 atoms): 187 s on 16 vCPUs (AMD EPYC).", "r²SCAN+rVV10 single point on a slab in our DFT code, with a search for lower electronic states, 2 runs (74 to 81 atoms): 190 to 537 s each on 16 vCPUs (AMD EPYC, Intel Xeon).", "optB88-vdW single point on a slab in our DFT code, with a search for lower electronic states, 2 runs (74 to 81 atoms): 126 to 131 s each on 16 vCPUs (Intel Xeon).", "RPBE single point on a slab in our DFT code, with a search for lower electronic states, 2 runs (74 to 81 atoms): 44 to 51 s each on 16 vCPUs (AMD EPYC).", "rev-vdW-DF2 force constants of an adsorbate by finite differences in our DFT code, 2 runs (81 atoms): 262 to 802 s each on 16 vCPUs (AMD EPYC)."]}